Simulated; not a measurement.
{"formula": "K2InPuCl6", "space_group": "P2_1/c", "property": "band gap", "method": {"name": "HSE06, without phonons or spin–orbit coupling", "program": "dft", "known_error": "We have no test on such magnets, and in our tests on four magnetic dioxides of actinides HSE06 missed the measured gap by 0.3 eV on average."}, "notes": ["The least direct gap is taken within one spin.", "Spin–orbit coupling, which is left out, splits a partly filled f shell, and may change this gap markedly.", "Coordinates of k are in the reciprocal axes of the conventional cell.", "The remaining notes are on the crystal's structure and ground state.", "A partly filled 5f shell has several states in r²SCAN, and a calculation can end in one that is up to 0.1 eV per atom above the lowest, with another gap and another ranking of the magnetic orders.", "r²SCAN puts the filled 5f levels of plutonium too high and the empty ones too low, so the real gap may be much wider than r²SCAN's, as it was by 1.5 to 2 eV in our tests of three dioxides.", "r²SCAN+rVV10 can choose the wrong magnetic order, or give one to a crystal that really has none."], "caution": "The crystal's structure or ground state is in some doubt; see the notes after the results.", "values": {"band_gap_eV": 3.11, "gap_type": "indirect", "valence_top_at": "zone-boundary point k = (0, 0.5, 0.5)", "conduction_bottom_at": "zone-boundary point k = (0.5, 0.5, −0.5)", "least_direct_gap_eV": 3.19, "least_direct_gap_at": "zone-boundary point k = (0, 0.5, 0.5)", "band_gap_with_spin_orbit_eV": null}, "structure": {"cell": {"a": 7.347, "b": 8.091, "c": 12.214, "beta": 121.65}, "sites": [["K", "4e", 0.2004, 0.088, 0.7393], ["In", "2a", 0, 0, 0], ["Pu", "2d", 0.5, 0, 0.5], ["Cl", "4e", 0.1431, 0.1685, 0.4454], ["Cl", "4e", 0.2565, 0.7179, 0.4148], ["Cl", "4e", 0.4182, 0.0733, 0.2619]], "relaxed_in": "r²SCAN+rVV10", "starting_structure": "a calculated one from the Alexandria database"}, "ground_state": {"method": "r²SCAN+rVV10", "program": "dft", "energy_above_hull_meV_per_atom": 64, "band_gap_eV": 1.13, "band_gap_with_spin_orbit_eV": 0.91, "magnetic_order": "ferromagnetic", "kind_of_order_is_decided_in_this_method": false}, "notes_on_the_results": {"notes": ["Both edges belong to the majority spin.", "HSE06 with spin–orbit coupling isn't set up here for magnets. The change that the coupling makes in r²SCAN+rVV10 would leave a gap of 2.89 eV, but what it does to this partly filled shell there needn't hold in HSE06.", "The remaining notes are on the crystal's structure and ground state.", "The ground state's moments on plutonium are the spins alone, without the orbital moments that spin–orbit coupling brings. The real moments on plutonium, and their order, may be quite different, or they may vanish.", "The magnetic order is undecided, since the lowest states are too close to rank with confidence. The spins lie 7.3 Å or more apart and hardly couple, so they would be paramagnetic at all but the lowest temperatures."]}, "run_times": {"this_property": ["HSE06 single point with band energies (20 atoms, 12 k-points, bands at 7 k-points, spin-polarised): 15 min on 16 vCPUs (Intel Xeon).", "HSE06 single point with band energies (20 atoms, 12 k-points, bands at 7 k-points, spin-polarised): 10 min on 32 vCPUs (Intel Xeon).", "PBEsol+U single point, 2 runs (20 atoms, 4 k-points, spin-polarised): 32 to 68 s each on 4 vCPUs (Intel Xeon).", "PBEsol+U search for the lowest filling of the orbitals (20 atoms, 4 k-points, spin-polarised, light settings): 2.8 min on 4 vCPUs (Intel Xeon).", "Together these used 9.8 vCPU-hours."]}}